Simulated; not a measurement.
{"formula": "AgMg2WO6", "space_group": "P1", "property": "infrared spectrum", "method": {"name": "r²SCAN, from the harmonic vibrations at Γ and the Born charges, with those charges from Berry phases, and with the electronic permittivity in HSE06", "program": "dft", "known_error": "In our tests of r²SCAN on 200 measured infrared and Raman lines of 41 crystals, half of the frequencies were within 1.6% and nine in ten within 7%, soft ones worst, but no intensity was compared with a measurement; none of those tests was on a magnet."}, "notes": ["In our tests HSE06's electronic permittivity was 5% below the measured one in MnO, and 7 to 25% below PBEsol+U's in four oxides.", "By symmetry, the optical modes are 27A, seen in both Raman and infrared spectra.", "Only a few kinds of bond are examined in naming a mode's motion, so it may also stretch others.", "The lines are at their harmonic, transverse frequencies. Stability away from Γ wasn't calculated. Intensities are areas, averaged over directions and for a mole of the formula as it's written. A relative one has the largest as 100. Only the main shares of the kinetic energy are given.", "The values leave out spin–orbit coupling.", "The remaining notes are on the crystal's structure and ground state.", "r²SCAN can choose the wrong magnetic order, or give one to a crystal that really has none."], "caution": "Some of these results are doubtful; see the notes after them.", "structure": {"cell": {"a": 5.146, "b": 5.293, "c": 5.548, "alpha": 62.98, "beta": 89.65, "gamma": 61.29}, "sites": [["Ag", "1a", 0, 0, 0], ["Mg", "1a", 0.28, 0.4323, 0.8562], ["Mg", "1a", 0.782, 0.4368, 0.3603], ["W", "1a", 0.4881, 0.0266, 0.4669], ["O", "1a", 0.0888, 0.2411, 0.1747], ["O", "1a", 0.2143, 0.2119, 0.6518], ["O", "1a", 0.4325, 0.4494, 0.1929], ["O", "1a", 0.5269, 0.6122, 0.6206], ["O", "1a", 0.664, 0.9146, 0.1799], ["O", "1a", 0.8561, 0.905, 0.6653]], "relaxed_in": "r²SCAN", "starting_structure": "a calculated one from the Materials Project"}, "values": {"infrared_active_lines": 27, "strongest_line_cm-1": 454, "its_intensity_km_per_mol": 1385, "total_intensity_km_per_mol": 10805, "highest_polar_longitudinal_frequency_cm-1": 818, "lines": [{"frequency_cm-1": 110, "symmetry": "A", "relative_intensity": 8, "raman_active": true, "kinetic_energy": "Ag 69%, W 16%"}, {"frequency_cm-1": 150, "symmetry": "A", "relative_intensity": 1, "raman_active": true, "kinetic_energy": "Ag 48%, W 27%, Mg 16%"}, {"frequency_cm-1": 166, "symmetry": "A", "relative_intensity": 8, "raman_active": true, "kinetic_energy": "Ag 59%, W 22%"}, {"frequency_cm-1": 172, "symmetry": "A", "relative_intensity": 47, "raman_active": true, "kinetic_energy": "O 43%, Mg 30%, Ag 17%"}, {"frequency_cm-1": 200, "symmetry": "A", "relative_intensity": 42, "raman_active": true, "kinetic_energy": "O 58%, Mg 18%, W 17%"}, {"frequency_cm-1": 224, "symmetry": "A", "relative_intensity": 5, "raman_active": true, "kinetic_energy": "O 84%"}, {"frequency_cm-1": 234, "symmetry": "A", "relative_intensity": 8, "raman_active": true, "kinetic_energy": "Mg 50%, O 38%"}, {"frequency_cm-1": 255, "symmetry": "A", "relative_intensity": 18, "raman_active": true, "kinetic_energy": "Mg 52%, O 35%"}, {"frequency_cm-1": 256, "symmetry": "A", "relative_intensity": 8, "raman_active": true, "kinetic_energy": "O 66%, Mg 25%"}, {"frequency_cm-1": 288, "symmetry": "A", "relative_intensity": 31, "raman_active": true, "kinetic_energy": "O 67%, Mg 28%"}, {"frequency_cm-1": 299, "symmetry": "A", "relative_intensity": 58, "raman_active": true, "kinetic_energy": "O 73%, Mg 21%"}, {"frequency_cm-1": 310, "symmetry": "A", "relative_intensity": 15, "raman_active": true, "kinetic_energy": "Mg 56%, O 35%"}, {"frequency_cm-1": 337, "symmetry": "A", "relative_intensity": 19, "raman_active": true, "kinetic_energy": "Mg 53%, O 37%"}, {"frequency_cm-1": 354, "symmetry": "A", "relative_intensity": 10, "raman_active": true, "kinetic_energy": "O 72%, Mg 26%"}, {"frequency_cm-1": 361, "symmetry": "A", "relative_intensity": 1, "raman_active": true, "kinetic_energy": "Mg 56%, O 36%"}, {"frequency_cm-1": 383, "symmetry": "A", "relative_intensity": 9, "raman_active": true, "kinetic_energy": "O 80%, Mg 19%"}, {"frequency_cm-1": 402, "symmetry": "A", "relative_intensity": 33, "raman_active": true, "kinetic_energy": "O 72%, Mg 27%"}, {"frequency_cm-1": 424, "symmetry": "A", "relative_intensity": 24, "raman_active": true, "kinetic_energy": "O 79%, Mg 20%"}, {"frequency_cm-1": 454, "symmetry": "A", "relative_intensity": 100, "raman_active": true, "kinetic_energy": "O 75%, Mg 24%"}, {"frequency_cm-1": 499, "symmetry": "A", "relative_intensity": 91, "raman_active": true, "kinetic_energy": "O 88%"}, {"frequency_cm-1": 530, "symmetry": "A", "relative_intensity": 67, "raman_active": true, "kinetic_energy": "O 89%"}, {"frequency_cm-1": 552, "symmetry": "A", "relative_intensity": 7, "raman_active": true, "kinetic_energy": "O 95%"}, {"frequency_cm-1": 562, "symmetry": "A", "relative_intensity": 3, "raman_active": true, "kinetic_energy": "O 95%"}, {"frequency_cm-1": 607, "symmetry": "A", "relative_intensity": 49, "raman_active": true, "kinetic_energy": "O 96%", "motion": "stretches W–O"}, {"frequency_cm-1": 635, "symmetry": "A", "relative_intensity": 38, "raman_active": true, "kinetic_energy": "O 95%", "motion": "stretches W–O"}, {"frequency_cm-1": 660, "symmetry": "A", "relative_intensity": 69, "raman_active": true, "kinetic_energy": "O 94%", "motion": "stretches W–O"}, {"frequency_cm-1": 795, "symmetry": "A", "relative_intensity": 12, "raman_active": true, "kinetic_energy": "O 100%", "motion": "stretches W–O"}]}, "ground_state": {"method": "r²SCAN", "program": "dft", "energy_above_hull_meV_per_atom": 96, "magnetic_order": "ferromagnetic"}, "notes_on_the_results": {"notes": ["The second strongest line, at 499 cm⁻¹, is 91% as strong as the strongest, so a small error could make them change places.", "The Born charges, as means over directions and each element's atoms, are 2.31 for Ag, 2.22 for Mg, 7.66 for W and −2.40 for O. A line's dipole needn't follow from the mean Born charges, since their principal values run from 1.50 to 2.89 for Ag, from 1.69 to 2.85 for Mg, from 5.61 to 9.12 for W and from −4.76 to −0.92 for O.", "The remaining notes are on the crystal's structure and ground state.", "Learned potentials relaxed some other structures of this formula and put them higher, and DFT didn't calculate them, so one may still be lower.", "Without a U, the gap in r²SCAN of a compound with moments on an open d shell can be several times too narrow."]}, "run_times": {"this_property": ["r²SCAN finite-difference Γ-point phonons with their ground state (10 atoms, 7×7×7 k-mesh, spin-polarised): 13 min on 16 vCPUs (Intel Xeon).", "r²SCAN single point with Berry-phase polarisation, 61 runs (10 atoms, 7×7×7 k-mesh, spin-polarised): 9 to 40 s each on 16 vCPUs, summing to 23 min.", "HSE06 single point (10 atoms, 80 k-points, spin-polarised): 59 s on 16 vCPUs (Intel Xeon).", "HSE06 DFPT permittivity and Born charges with their ground state (10 atoms, 80 k-points, further k-points of its own for the field's response, spin-polarised): 4.8 min on 32 vCPUs (Intel Xeon).", "Together these used 12 vCPU-hours."]}}